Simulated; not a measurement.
{"formula": "La3Fe7B2", "space_group": "R-3m", "property": "orbital make-up of the electronic states", "method": {"name": "r²SCAN, with Löwdin's projections of the states", "program": "our DFT code", "known_error": "In our tests on 61 crystals, our DFT code and VASP agreed within 0.05 eV on a centre and 1 point on a share nine times in ten, but another choice of orbitals often changes a share by 10 to 60% of itself, and typically moves a centre by 0.1 eV, or by 0.3 for an early metal's d and 0.7 for a metal's p."}, "notes": ["Our DFT code projects the states on free atoms' orbitals, made orthogonal by Löwdin's method, and our own script averages over energy, so counts and shares are approximate.", "A shell's centre is the mean energy of the middle 80% of its filled states, over all its element's atoms, and its marks are the means around their 10% and 90% points. Its count includes its share of the bonds, so a formally empty shell has one too.", "Energies are from the Fermi level, and states are counted down to −12 eV, or −17 for La 5d and B 2p. A shell may have gaps between its marks, so its centre is a mean and needn't be a level. Weight in a distant band can pull a mark far out, and the centre too.", "Densities of states are of both spins, and are converged to about 5%, except beside narrow peaks and in dips. Those at the Fermi level are averaged over about 0.1 eV, so beside a steep edge they take in its tail.", "The rest of the states lies in shells that aren't named, such as most elements' outer s, or in no orbital, as between the atoms. Most metals' empty p shells aren't projected on, so their neighbours' counts and shares take in part of that weight.", "The d shell of La is wide enough to take in part of the neighbours' states, so its weight in the filled states and at the Fermi level can be too high.", "The f shell of La is empty in the free atom, so its count is mixed in from other states, and its weight in the filled states and at the Fermi level depends much on the projection.", "The remaining notes are on the crystal's structure and ground state.", "r²SCAN puts the magnetic metals Cr, Fe and Co too low in energy beside many of their compounds, so one that has been made can seem unstable, most of all where that element is among its competing phases.", "r²SCAN can give a metal moments that are too large, or that the real one lacks, and can choose the wrong order."], "values": {"filled_shells": {"La 5d": {"electrons_per_atom": 2.6, "centre_eV": -2.25, "lower_mark_eV": -5.6, "upper_mark_eV": -0.6}, "La 4f": {"electrons_per_atom": 0.2, "centre_eV": -1.62, "lower_mark_eV": -3.8, "upper_mark_eV": -0.4}, "Fe 3d": {"electrons_per_atom": 6.7, "centre_eV": -2.54, "lower_mark_eV": -4.1, "upper_mark_eV": -0.8}, "B 2p": {"electrons_per_atom": 2.8, "centre_eV": -3.33, "lower_mark_eV": -5.6, "upper_mark_eV": -0.9}}, "states_at_the_fermi_level_per_eV_per_atom": 0.59, "mean_states_per_eV_per_atom_in_ranges_from_the_fermi_level": {"−1.5 to 0 eV": 1.05, "−0.3 to 0 eV": 0.6, "0 to 0.3 eV": 0.72, "0 to 1.5 eV": 0.94}, "shares_at_the_fermi_level_percent": {"Fe 3d": 59, "La 5d": 20, "B 2p": 4, "La 4f": 4, "the rest": 14}, "states_at_the_fermi_level_per_eV_per_atom_of_its_element": {"La 5d": 0.47, "La 4f": 0.085, "Fe 3d": 0.59, "B 2p": 0.13}}, "structure": {"cell": {"a": 5.369, "c": 22.21}, "sites": [["La", "3a", 0, 0, 0], ["La", "6c", 0, 0, 0.144], ["Fe", "3b", 0, 0, 0.5], ["Fe", "18h", 0.1602, 0.8398, 0.3996], ["B", "6c", 0, 0, 0.3298]], "relaxed_in": "r²SCAN", "starting_structure": "a calculated one from the Alexandria database"}, "ground_state": {"method": "r²SCAN", "program": "our DFT code", "energy_above_hull_meV_per_atom": 171, "magnetic_order": "antiferromagnetic"}, "repeats": [{"of": "the analysis of the shells", "report": ["Our own script projected VASP's r²SCAN states of our DFT code's structure on free atoms' orbitals, made orthogonal by Löwdin's method, so counts and shares are approximate.", "Filled states per atom, of the shells that this analysis covers, with their centre, and in brackets their mean energies around the 10% and the 90% mark: La 5d, 2.6 electrons at −2.26 eV (−5.62 to −0.57); La 4f, 0.2 electrons at −1.65 eV (−3.84 to −0.40); Fe 3d, 6.7 electrons at −2.54 eV (−4.15 to −0.76); B 2p, 2.8 electrons at −3.35 eV (−5.62 to −0.87).", "Energies are from the Fermi level, and states are counted down to −12 eV, or −17 for La 5d and B 2p. A shell may have gaps between its marks, and a little weight in a distant band can pull either one far out. The d shell of La is wide enough to take in part of its neighbours' states, so its count can be too high. The f shell of La is empty in the free atom, so what is counted in it is mixed in from other states, and depends much on the projection."]}, {"of": "the analysis of the Fermi level", "report": ["Our own script projected VASP's r²SCAN states of our DFT code's structure on free atoms' orbitals, made orthogonal by Löwdin's method, so counts and shares are approximate.", "States at the Fermi level, per eV and per atom of each element: La 5d 0.463, La 4f 0.087, Fe 3d 0.582 and B 2p 0.132. So the states there are 20% La 5d, 4% La 4f, 59% Fe 3d, 4% B 2p and 14% in other orbitals. The d shell of La is wide enough to take in part of its neighbours' states, so its share can be too high. The f shell of La is empty in the free atom, so its share depends much on the projection.", "All the states, of both spins, per eV and atom: 0.579 at the Fermi level. Below it they average 0.601 over 0.3 eV and 1.047 over 1.5 eV, and above it 0.722 and 0.929.", "Within 1.5 eV of the Fermi level, and averaged over about 0.1 eV, that density is highest (1.62) at −0.85 eV, and stays above half of that from −1.58 to −0.58 eV, which reaches beyond those 1.5 eV. It is lowest (0.56) at −0.05 eV."]}], "notes_on_the_results": {"notes": ["Within 1.5 eV of the Fermi level the density of states, per eV and atom and averaged over about 0.1 eV, is highest (1.64) at −0.85 eV. It stays above half of that from −1.58 to −0.58 eV, which reaches beyond those 1.5 eV. Within 1.5 eV of the Fermi level it is lowest (0.56) at −0.05 eV."]}, "run_times": {"this_property": ["Our DFT code, r²SCAN single point with density of states (24 atoms, 8×8×8 k-mesh, 14×14×14 k-mesh for the density of states, spin-polarised): 2.3 min on 16 vCPUs (AMD EPYC)."]}}